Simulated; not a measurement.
{"formula": "TiCr2", "space_group": "P6_3/mmc", "property": "the elastic constants, and the bulk, shear and Young's moduli", "method": {"name": "small strains, starting from the crystal as relaxed in PBE", "program": "our DFT code", "run_in": "PBE", "as_run": ["Our DFT code strained the relaxed crystal, in PBE."], "in_general": "The cell is strained slightly along each independent direction, its atoms are relaxed, and the elastic constants are read from the stresses, in the ground state's own method and magnetic order. The moduli are Hill's means for a dense polycrystal at 0 K. They say how a perfect crystal gives at first, and nothing of when it yields or breaks. Our DFT code, VASP or ABINIT gives the forces and stresses, and our own scripts fit the constants to them. Outside our DFT code they also relax the atoms, and they correct VASP's stress for its cutoff."}, "notes": ["Our DFT code strained the relaxed crystal, in PBE."], "values": {"bulk_modulus_in_GPa": 198, "shear_modulus_in_GPa": 72, "Young's_modulus_in_GPa": 193}, "structure": {"cell": {"a": 4.882, "c": 7.827}, "sites": [["Ti", "4f", "1/3", "2/3", 0.0605], ["Cr", "2a", 0, 0, 0], ["Cr", "6h", 0.83, 0.66, 0.25]], "relaxed_in": "PBE", "starting_structure": "a measured one from the Crystallography Open Database"}, "notes_on_the_results": {"notes": ["Elastic constants in GPa (atoms relaxed under strains of about 2%, x along a and y in the plane of a and b): C₁₁ = 314, C₁₂ = 139, C₁₃ = 145, C₃₃ = 293, C₄₄ = 57.8.", "A polycrystal, by Hill's mean: bulk modulus 198 GPa, shear modulus 72.1 GPa, Young's modulus 193 GPa, Poisson's ratio 0.34."]}, "run_times": {"this_calculation": ["Our DFT code, PBE relaxation in a fixed cell for the elastic constants, 4 runs (12 atoms, 1,764 k-points): from 14 s to 83 s (both of those: 4 steps) on 16 vCPUs (AMD EPYC), summing to 3.1 min."]}}